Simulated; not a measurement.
{"formula": "Sc4Mg3Hf", "space_group": "P4/mmm", "property": "optical response and colour of a metal", "method": {"name": "r²SCAN", "program": "dft", "known_error": "In our tests on 21 metals, its reflectance near 633 nm missed the measured one by 4 percentage points in the median, but by 19 to 28 in copper, TiN and AuAl₂, and in an earlier test by 38 in VN."}, "notes": ["The spectrum is that of independent particles, without local fields or spin–orbit coupling. The free electrons' damping isn't calculated, but taken as 0.1 eV. The transitions between bands are smeared by 0.1 eV, and their lifetimes, which would smooth peaks and dips, are left out.", "A reflectance is a flat surface's at normal incidence, and the colour is that of its mirror reflection in daylight. They and ε are means over polarisations. The film is free-standing and has that mean ε, and the sunlight is AM1.5G. The sphere is far smaller than the wavelength, and a value for a range is a mean over photon energy.", "The lowest plasmon is taken as the first energy at which ε₁ rises through zero with an ε₂ under 2, or under 5 if that zero is sharp. The strongest peak of energy loss can lie far higher. Over 8 eV ε₁ often grazes zero, so the plasmon can be many eV wide, and another zero could have counted. Its energy hasn't been tested against measurement."], "structure": {"cell": {"a": 3.251, "c": 17.72}, "sites": [["Sc", "2g", 0, 0, 0.1251], ["Sc", "2g", 0, 0, 0.3784], ["Mg", "1c", 0.5, 0.5, 0], ["Mg", "2h", 0.5, 0.5, 0.2493], ["Hf", "1d", 0.5, 0.5, 0.5]], "relaxed_in": "r²SCAN", "starting_structure": "a calculated one from the Alexandria database"}, "values": {"unscreened_plasma_energy_of_free_electrons_eV": 3.12, "least_unscreened_plasma_energy_over_polarisations_eV": 1.72, "polarisation_of_plasmon_and_onset": "across c", "lowest_plasmon_eV": 12.84, "interband_onset_eV": null, "reflectance_percent": {"450 nm": 51, "550 nm": 52, "633 nm": 58, "650 nm": 59}, "permittivity_at_633_nm": {"ε1": -6.0, "ε2": 15}, "interband_ε2": {"0.5 eV": 60, "0.75 eV": 46, "1 eV": 38, "1.25 eV": 26, "1.5 eV": 21, "2 eV": 14, "3 eV": 9.6, "5 eV": 6.2}, "plasmonic_quality_−ε1/ε2_at_633_nm": 0.41, "colour_CIELAB": {"L*": 78, "a*": 2, "b*": 3, "C*": 3}, "sunlight_absorbed_by_an_opaque_piece_percent": 40, "daylight_through_a_10_nm_film_percent": 32, "width_of_hyperbolic_range_eV": 0.0, "absorption_of_a_small_sphere_in_water_um2_per_um3": {"400 to 700 nm": 22, "700 to 1350 nm": 6.0}, "mean_interband_ε2_from_800_to_2500_nm": 36}, "ground_state": {"method": "r²SCAN", "program": "dft", "energy_above_hull_meV_per_atom": 17, "magnetic_order": "none"}, "notes_on_the_results": {"notes": ["The free electrons' plasma energy is 3.12 eV (3.6 across c and 1.7 along c). The plasmon is given for light polarised across c, where the crystal conducts best. That polarisation's ε₁ first rises through zero at 4.28 eV, but with an ε₂ of 6.1 that is too damped to count as a plasmon. The lowest zero that is sharp, or has little loss, is the plasmon at 12.84 eV.", "Up to 8 eV, the mean ε₂ of the transitions between bands has a local peak of 8.1 at 5.4 eV. For light polarised across c, the ε₂ of the transitions between bands is already over 1 at 0.3 eV, the lowest energy that is looked at, so no onset is given. A clear window, in which it stays under 1 just above the plasmon, is looked for only where the plasmon lies under 5 eV.", "At 633 nm, depending on the polarisation, it reflects 56% across c and 61% along c, a contrast of 5 points.", "Between 0.5 and 5 eV, a small sphere of it in water absorbs with its most prominent peak at 4.68 eV, where its cross-section for each volume is 82 μm² per μm³ and ε is −2.1 + 4.8i for the polarisation that absorbs most. The sphere's plasmon needs ε₁ near −3.5 and a small ε₂.", "From 0.3 eV, the lowest energy that is looked at, to 0.84 eV, ε₁ is negative for one polarisation and positive for another, and that is the widest of several such stretches. But to count as hyperbolic it has to be larger in size than ε₂ in both, and no such range is 0.05 eV wide. Within that stretch it comes nearest at 0.60 eV, where ε is −38 + 48i across c and 15 + 65i along c."]}, "run_times": {"this_property": ["r²SCAN single point with independent-particle optics (8 atoms, 507 k-points, 130 bands, k·p interpolation between the k-points): 97 s on 4 vCPUs (AMD EPYC)."]}}